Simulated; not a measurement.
{"formula": "La7Rh5In6Ge3", "space_group": "P-6", "property": "electric field gradients and quadrupole couplings", "method": {"name": "r²SCAN", "program": "dft", "known_error": "In our tests on 74 crystals, 83 quadrupole couplings of various elements lay typically 10% from the measured ones, and within 25% four times in five, though small ones can be far off."}, "notes": ["The gradients are for atoms at rest. Vzz is the tensor's principal value of largest size. A coupling is the size of eQVzz/h, for the isotope's tabulated quadrupole moment Q (Stone, IAEA, INDC(NDS)-0833, 2021). A site's number counts its element's sites in the structure's order.", "Spin–orbit coupling is left out, which can move the gradients at and beside In. In our tests it moved some heavy elements' by next to nothing, and Bi's in Bi₂Se₃ by over half."], "structure": {"cell": {"a": 11.758, "c": 4.245}, "sites": [["La", "1a", 0, 0, 0], ["La", "3j", 0.0706, 0.376, 0], ["La", "3j", 0.3764, 0.2926, 0], ["Rh", "1c", "1/3", "2/3", 0], ["Rh", "1e", "2/3", "1/3", 0], ["Rh", "3k", 0.2511, 0.0858, 0.5], ["In", "3k", 0.1681, 0.6482, 0.5], ["In", "3k", 0.5187, 0.1696, 0.5], ["Ge", "3k", 0.0816, 0.8441, 0.5]], "relaxed_in": "r²SCAN", "starting_structure": "a guess, made by putting other elements into another crystal's structure, and relaxing or resizing it with learned potentials"}, "values": {"sites": {"La1": {"Vzz_1e21_V_per_m2": -5.39, "asymmetry": 0.0, "isotope": "139La", "quadrupole_coupling_size_MHz": 26.9, "highest_NQR_line_MHz": 5.76}, "La2": {"Vzz_1e21_V_per_m2": 6.85, "asymmetry": 0.46, "isotope": "139La", "quadrupole_coupling_size_MHz": 34.1, "highest_NQR_line_MHz": 7.14}, "La3": {"Vzz_1e21_V_per_m2": 13.4, "asymmetry": 0.32, "isotope": "139La", "quadrupole_coupling_size_MHz": 66.9, "highest_NQR_line_MHz": 14.2}, "Rh1": {"Vzz_1e21_V_per_m2": 2.5, "asymmetry": 0.0}, "Rh2": {"Vzz_1e21_V_per_m2": 3.72, "asymmetry": 0.0}, "Rh3": {"Vzz_1e21_V_per_m2": 16.2, "asymmetry": 0.09}, "In1": {"Vzz_1e21_V_per_m2": -6.47, "asymmetry": 0.58, "Vzz_axis": "along c", "isotope": "115In", "quadrupole_coupling_size_MHz": 121, "highest_NQR_line_MHz": 19.6}, "In2": {"Vzz_1e21_V_per_m2": 10.8, "asymmetry": 0.44, "Vzz_axis": "at right angles to c", "isotope": "115In", "quadrupole_coupling_size_MHz": 202, "highest_NQR_line_MHz": 33.2}, "Ge": {"Vzz_1e21_V_per_m2": 9.25, "asymmetry": 0.15, "isotope": "73Ge", "quadrupole_coupling_size_MHz": 43.8, "highest_NQR_line_MHz": 7.29}}}, "ground_state": {"method": "r²SCAN", "program": "dft", "energy_above_hull_meV_per_atom": 3, "magnetic_order": "none"}, "notes_on_the_results": {"notes": ["By Löwdin's projections, In1's p orbital along the axis of Vzz holds 0.76 electrons, and the two across it 0.66 each on average; In2's p orbital along the axis of Vzz holds 0.66 electrons, and the two across it 0.74 each on average. These counts move charge from anions to cations, so they compare only between sites with like neighbours, and to about 0.03 electron. In our tests an imbalance of under 0.2 electron followed the gradient poorly.", "At La1, La2, La3, Rh1, Rh2, Rh3 and Ge, a coarser mesh of k-points may change the gradient by up to a quarter, or by 0.04 × 10²¹ V/m² where it is small."]}, "run_times": {"this_property": ["r²SCAN single point with electric field gradients, 2 runs (21 atoms): 27 s (300 k-points) and 53 s (540 k-points) on 16 vCPUs (AMD EPYC).", "r²SCAN single point (21 atoms, 300 k-points): 39 s on 16 vCPUs (AMD EPYC).", "Together these used 32 vCPU-minutes."]}}